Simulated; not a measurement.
{"formula": "Li8Nb2O9", "space_group": "P-1", "property": "point defect", "of": {"defect": "interstitial Li"}, "method": {"name": "HSE06 supercell at one k-point, with the atoms held where r²SCAN left them after a search in PBEsol, and corrected for its size", "program": "VASP 6.6.1, with our DFT code for the band gap and the permittivities, and pydefect 0.10.1 for the correction"}, "notes": ["Charges from +1 to −1 were calculated, in a supercell of 152 atoms whose images lie 8.8 Å apart. There, at one mean-value k-point, away from Γ, VASP relaxed six defect structures with PBEsol, and then, with r²SCAN, the best at each charge that the defect held. A relaxation stops, often at its first step in the second functional, once it is predicted to gain under 4 meV more in the first or 8 meV in the second, and that gain is counted. One that runs out of steps may have up to 50 meV left. The size correction (after Kumagai and Oba) uses a static permittivity of 18 to 21 by axis.", "Only its likeliest places were calculated, so a lower one may have been missed. Only the nearest neighbours are listed, so longer bonds may be left out.", "In such a compound of Nb, HSE06's gap may be too wide as well as too narrow, and the levels' depths err with it.", "The remaining notes are on the crystal's structure and ground state.", "In a wide-gap oxide of Ti, V, Nb, Ta, Mo or W, the gap in r²SCAN is typically 0 to 15% below the measured edge of absorption, by our tests."], "values": {"host_band_gap_eV": 4.94, "stable_charges": [1, 0], "further_charges_may_be_stable": true, "transition_levels": [{"charges": "+1/0", "above_valence_band_eV": 4.49, "below_conduction_band_eV": 0.45}]}, "structure": {"cell": {"a": 5.845, "b": 8.763, "c": 15.144, "alpha": 87.15, "beta": 79.16, "gamma": 70.65}, "sites": [["Li", "2i", 0.0216, 0.1257, 0.0429], ["Li", "2i", 0.0672, 0.6216, 0.462], ["Li", "2i", 0.0913, 0.8776, 0.7368], ["Li", "2i", 0.0957, 0.4083, 0.1429], ["Li", "2i", 0.1705, 0.6239, 0.2383], ["Li", "2i", 0.1751, 0.8702, 0.5372], ["Li", "2i", 0.2056, 0.3732, 0.9605], ["Li", "2i", 0.2445, 0.909, 0.3459], ["Li", "2i", 0.2856, 0.6274, 0.0498], ["Li", "2i", 0.2897, 0.3758, 0.7625], ["Li", "2i", 0.3297, 0.1289, 0.4456], ["Li", "2i", 0.3684, 0.8394, 0.1599], ["Li", "2i", 0.416, 0.3789, 0.5235], ["Li", "2i", 0.4395, 0.8771, 0.9781], ["Li", "2i", 0.4496, 0.1246, 0.261], ["Li", "2i", 0.4741, 0.6589, 0.6483], ["Nb", "2i", 0.0065, 0.3735, 0.3498], ["Nb", "2i", 0.1413, 0.1245, 0.8565], ["Nb", "2i", 0.2426, 0.1274, 0.6385], ["Nb", "2i", 0.3924, 0.6237, 0.8553], ["O", "2i", 0.0229, 0.3555, 0.8567], ["O", "2i", 0.0367, 0.1369, 0.5546], ["O", "2i", 0.0422, 0.8739, 0.2523], ["O", "2i", 0.1005, 0.6342, 0.9404], ["O", "2i", 0.1034, 0.3764, 0.6574], ["O", "2i", 0.1302, 0.1431, 0.3436], ["O", "2i", 0.1462, 0.8877, 0.0629], ["O", "2i", 0.193, 0.6235, 0.7494], ["O", "2i", 0.2053, 0.3842, 0.4365], ["O", "2i", 0.2638, 0.8731, 0.8429], ["O", "2i", 0.2775, 0.6142, 0.5593], ["O", "2i", 0.3094, 0.3725, 0.2471], ["O", "2i", 0.3401, 0.113, 0.9437], ["O", "2i", 0.359, 0.8961, 0.643], ["O", "2i", 0.4217, 0.364, 0.0563], ["O", "2i", 0.4238, 0.1251, 0.7506], ["O", "2i", 0.4747, 0.8575, 0.441], ["O", "2i", 0.4882, 0.6059, 0.1558]], "relaxed_in": "r²SCAN", "starting_structure": "a calculated one from the Materials Project"}, "ground_state": {"method": "r²SCAN", "program": "our DFT code", "energy_above_hull_meV_per_atom": 0, "magnetic_order": "none"}, "notes_on_the_results": {"notes": ["VASP then ran HSE06 on two of the defect's structures and on the perfect cell, with the atoms held. Those are the states that were stable in r²SCAN or might become so, and the hybrid hasn't tested any other charge. The valence-band top is the perfect cell's highest level, moved by r²SCAN's step from its k-point to the true top, and the gap of 4.9 eV is HSE06's by our DFT code.", "As the Fermi level rises through the gap, the defect's charge goes from +1 to 0. (+1/0) lies 4.49 eV above the valence-band top and 0.45 eV below the conduction-band bottom. No negative state was found to be stable in the gap (but no starting structure put a second electron into the first one's distortion).", "Counting from the valence-band top, the study from r²SCAN's energies, in the same gap, has (+1/0) at 4.25 eV. That study's energy at a charge of 0 isn't plain r²SCAN's, whose self-interaction tends to spread a carrier. The trapped electron's energy is taken from its orbital, as calculated in the same structure without that carrier.", "At a charge of +1, it has 3 O at 1.80 to 1.86 Å and 2 Li at 2.12 Å. At a charge of 0, with one unpaired electron and 78% of the atoms' spin on one Nb, it has 3 O at 1.79 to 1.83 Å and 3 Li at 2.10 to 2.16 Å.", "With self-interaction taken out, the study in r²SCAN traps an electron 0.69 eV from the conduction-band bottom, at a charge of 0. Methods can differ by half an eV or more on such a carrier, even on one structure."], "on_the_method": {"known_error": "This sort of defect wasn't checked systematically, but donors' levels deeper than 0.1 eV were 0.3 eV from measured ones on average, and anion vacancies' 0.5 eV."}}, "run_times": {"this_property": ["Our DFT code, r²SCAN single point (76 atoms, 16 k-points): 25 s on 4 vCPUs (Intel Xeon 6975P-C).", "Our DFT code, HSE06 single point with band energies (76 atoms, 12 k-points, bands at 3 k-points): 5.0 min on 32 vCPUs (Intel Xeon).", "Our DFT code, r²SCAN single point with band energies (76 atoms, 30 k-points, bands at 4 k-points): 11 s on 16 vCPUs (AMD EPYC).", "Our DFT code, r²SCAN DFPT Γ-point phonons, permittivity and Born charges with their ground state (76 atoms, 16 k-points, further k-points of its own for the field's response): 13 s on one H100 GPU.", "pydefect, finite-size charge corrections, 15 runs: 2 to 11 s each on 4 vCPUs, summing to 68 s.", "Its runs, timed or not, include those on the perfect crystal, and the semilocal search for the defect's structures."]}}